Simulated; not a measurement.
{"formula": "SnGeO4", "space_group": "I4_1md", "property": "point defect", "of": {"defect": "interstitial Sn"}, "method": {"name": "r²SCAN supercell at one k-point, searched from several starting structures in PBEsol, relaxed in VASP, given its energies by single points in our DFT code, corrected for its size, and set against HSE06's band edges", "program": "VASP 6.6.1 for the supercells' structures, with our DFT code for their energies, our DFT code for the band edges and the permittivity, and pydefect 0.10.1 for the correction", "known_error": "This sort of defect wasn't checked systematically, but donors' levels deeper than 0.1 eV were 0.4 eV from measured ones on average, and anion vacancies' 0.6 eV; formation energies were 0.5 eV off for Schottky and Frenkel pairs, nearly all in halides, and a like calculation of neutral oxygen vacancies was 0.8 eV off. All those tests but the oxygen vacancies' had VASP's energies for the supercells, and not our DFT code's. The cells weren't relaxed again in our DFT code, which would usually change the energies only slightly."}, "notes": ["Charges from +4 to 0 were calculated, in a supercell of 96 atoms whose images lie 11.0 Å apart. There, at one mean-value k-point, away from Γ, VASP relaxed 30 defect structures with PBEsol, and then, with r²SCAN, the best at each charge that the defect held. A relaxation stops, often at its first step in the second functional, once it is predicted to gain under 4 meV more in the first or 8 meV in the second, and that gain is counted. One that runs out of steps may have up to 50 meV left. The size correction (after Kumagai and Oba) uses a static permittivity of 10.1 to 17.8 by axis.", "The remaining notes are on the crystal's structure and ground state.", "The gap of an oxide of Zn, Cd, In or tetravalent Sn in r²SCAN is often half the real one."], "caution": "Some of these results are doubtful; see the notes after them.", "values": {"host_band_gap_eV": 3.06, "stable_charges": [4, 2, 1, 0], "further_charges_may_be_stable": true, "transition_levels": [{"charges": "+4/+2", "above_valence_band_eV": 2.24, "below_conduction_band_eV": 0.82}, {"charges": "+2/+1", "above_valence_band_eV": null, "below_conduction_band_eV": null}, {"charges": "+1/0", "above_valence_band_eV": 3.04, "below_conduction_band_eV": 0.01, "kind": "shallow donor"}], "formation_energy_with_fermi_level_at_valence_band_top_eV": {"+4": -6.58, "+3": -3.9, "+2": -2.1, "+1": null, "0": 3.94}, "formation_energy_with_fermi_level_in_mid_gap_eV": -0.47, "growth_for_these_energies": {"favours_the_defect": "most", "chemical_potentials_from_elements_at_0_K_eV": {"Sn": -0.15}, "in_equilibrium_with": ["the phases into which the crystal would decompose, in its place", "elemental Ge", "solid GeO₂ from the Materials Project", "solid SnO₂ from the Materials Project"]}, "opposite_growth": {"chemical_potentials_from_elements_at_0_K_eV": {"Sn": -3.41}, "in_equilibrium_with": ["the phases into which the crystal would decompose, in its place", "O₂ gas at 1000 K and 1 bar", "solid SnO₂ from the Materials Project"], "adds_to_formation_energy_eV": 3.25}}, "structure": {"cell": {"a": 6.506, "c": 6.074}, "sites": [["Sn", "4a", 0, 0, 0], ["Ge", "4a", 0, 0, 0.497], ["O", "8b", 0, 0.1902, 0.2671], ["O", "8b", 0, 0.1944, 0.7327]], "relaxed_in": "r²SCAN", "starting_structure": "a calculated one from the Alexandria database"}, "ground_state": {"method": "r²SCAN", "program": "our DFT code", "energy_above_hull_meV_per_atom": 50, "magnetic_order": "none"}, "notes_on_the_results": {"notes": ["Aligned by the mean electrostatic potential, HSE06's valence-band top lies 0.91 eV below r²SCAN's, and its conduction-band bottom 0.25 eV above r²SCAN's, whose gap is 1.90 eV with the supercell's settings. These values leave out spin–orbit coupling, which hardly changes the ground state's gap. Unless it is said below, a deep level stays put while those edges move, so its depth changes by that edge's shift.", "The formation energies and levels are from single points in our DFT code with r²SCAN, at the same k-point, on the structures that VASP relaxed: the perfect cell's and the defect's at charges of +4, +3 and +2, and also as the trapped electron distorts it. The elements' energies are our DFT code's too, as the chemical potentials are. The structures, the spins, the orbitals that decide which states count, the band masses and the relaxation that follows a capture are VASP's. So are r²SCAN's own gap and band edges above.", "The level (+4/+2) takes more than one electron at once (negative U), and there the charge +3 lies 0.44 eV higher. The level (+1/0) is shallow: no deeper state of its electron was found by a search that began in PBEsol, and a hydrogen-like model with a calculated band mass of 0.24 free-electron masses binds it by roughly 0.015 eV.", "At a charge of +2, it has 6 O at 1.99 to 2.14 Å, and one Ge atom has moved 2.8 Å away from it. At a charge of +4, it has 6 O at 1.96 to 2.10 Å, and one Ge atom has moved 3.1 Å away from it.", "These energies put the crystal 50 meV per atom above its competing phases of other formulas, so it is taken as level with them, which narrows the chemical potentials' range or fixes them. From its element at 0 K, whatever else that would form, it costs 0.15 eV less.", "At a charge of +2 the defect can capture a hole from the valence-band top, which frees 1.80 eV. Its luminescence isn't settled, since the defect has no clear centre, which the size correction needs for a change of charge with the atoms held, so these numbers are only for information. The atoms then move, and give 1.02 eV to phonons, so the emission peaks at 0.78 eV. Of that relaxation, 0.06 eV is the correction for the cell's size, mostly for the ions' polarisation beyond it. The motion and its forces are only those within the cell. By the forces that set off that motion, the phonons' mean energy is 64 meV, and so the Huang–Rhys factor is 16. That makes the band 0.60 eV wide at half its height in the cold, and 0.66 eV at 300 K. The two states' parabolas cross 0.15 eV up, which is the classical barrier to capture without light. Any error in HSE06's gap passes into these energies. This capture is at the level (+3/+2), 1.80 eV above the valence-band top and 1.26 eV below the conduction-band bottom. That isn't among the levels above, since the state at a charge of +3 misses being stable by 0.44 eV where it comes nearest. In that state, with one unpaired electron and 72% of the atoms' spin on two Ge and four O, it has 6 O at 1.99 to 2.15 Å, and one Ge atom has moved 2.8 Å away from it.", "No run was made at a negative charge, since the search stops where PBEsol shows no level of the defect's own for more electrons, so such a state isn't ruled out. At charges of +4 and +2, seven of the structures began with this Sn exchanged with a nearby Ge. Low-lying results were relaxed at neighbouring charges too. The promising ones were relaxed with r²SCAN too, and were to count only where they lay over 0.05 eV below the best other structure. In VASP's runs with r²SCAN, those led to a lower structure than the rest of the search did, by 1.19 eV at +4, 1.24 eV at +3 and 1.35 eV at +2. At +4, +3 and +2 this Sn has taken the place of one Ge, and lies 0.15 to 0.19 Å from that site. So the defect is there really Sn on Ge's site, with an interstitial Ge 2.97 to 3.24 Å away. At +4 that Ge has 4 O at 1.74 to 1.82 Å. At +2 that Ge is bonded to one of the host's Ge, at 2.27 Å. No barrier between the forms was calculated, so a higher one may persist, with other levels. With a shallow or a trapped carrier, the defect keeps the form that it has at the charge which binds that carrier. The distortions that might trap a carrier at +4 were sought only on the Sn and the atoms nearest it, which needn't include the displaced Ge. Once this Sn has the site of one Ge, and that atom lies about 3.3 Å away or more, the two are taken as separate defects, and aren't counted here. Those may together cost less.", "Where this defect's charge is +4, +3 or +2, an atom has left its site, or a carrier lies some way off, so the defect has no clear centre. The size correction's point charge is then put at whichever of several places, among the defect's parts, makes the correction largest. One point charge describes so extended a defect only roughly, so those energies and their levels are less sure.", "O₂ is taken as no richer than at 1000 K and 1 bar, and all else is at 0 K. With the Fermi level near enough to the valence-band top its energy is below zero, so it would form until it had pushed the Fermi level back.", "The size correction reaches 3.4 eV, so the energy at a charge of +4 and +3 is less sure. Each charge's spin was chosen at a k-point that splits degenerate levels, and in PBEsol unless another came close there, so a higher one may be the true one. Only its likeliest places were calculated, so a lower one may have been missed. Only the nearest neighbours are listed, so longer bonds may be left out. HSE06 often makes so wide a gap too narrow, by a few tenths of an eV or, in the widest, by over 2 eV, so levels may lie further from one edge or both than is given, and one just inside the true gap may be missed. The edges' error also passes into the formation energies of charged states, and of those with a shallow or localised carrier.", "At some charges this defect may be lower with a carrier that traps itself beside it, since such a trap wasn't sought at every charge. So the values that this is likeliest to change aren't given, and the others are for the structures that were found."]}, "run_times": {"this_property": ["Our DFT code, r²SCAN single point (12 atoms, 4×4×4 k-mesh): 8 s on 4 vCPUs (AMD EPYC).", "Our DFT code, HSE06 single point (12 atoms, 4×4×4 k-mesh): 16 s on 16 vCPUs (AMD EPYC).", "Our DFT code, r²SCAN single point with band energies (12 atoms, 192 k-points, bands at 4 k-points): 11 s on 4 vCPUs (AMD EPYC).", "Our DFT code, r²SCAN DFPT Γ-point phonons, permittivity and Born charges with their ground state (12 atoms, 5×5×5 k-mesh, further k-points of its own for the field's response): 35 s on 16 vCPUs (AMD EPYC).", "pydefect, finite-size charge corrections, 41 runs: 2 to 8 s each on 4 vCPUs, summing to 2.0 min.", "Our DFT code, r²SCAN single point, 5 runs (1 k-point): from 23 s (97 atoms, charged cell) to 51 s (97 atoms, spin-polarised, charged cell) on 4 vCPUs (Intel Xeon), summing to 3.0 min.", "Our DFT code, r²SCAN single point with band energies (12 atoms, 192 k-points, bands at 18 k-points): 47 s on 4 vCPUs (Intel Xeon).", "Its runs, timed or not, include those on the perfect crystal, and any on an element, but not those behind its hull of competing phases."]}}